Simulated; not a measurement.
{"formula": "ZnB2S4O16", "space_group": "P2_1/c", "property": "effective masses", "method": {"name": "r²SCAN without spin–orbit coupling or phonons, as the bare bands' conductivity masses, averaged over each edge's carriers at 300 K", "program": "The DFT code and BoltzTraP2 26.3.1", "known_error": "We have no test on bands as narrow as its holes', whose masses depend strongly on the functional, and whose real carriers often hop as small polarons, while in our tests the electrons' masses of 12 semiconductors were 8% off HSE06's."}, "notes": ["A carrier's mass is the harmonic mean over directions.", "The distance to the next band is the least at one k-point, among the states within 0.1 eV of the edge.", "The remaining notes are on the crystal's structure and ground state.", "The gap in r²SCAN is typically 20 to 30% too narrow, by our tests."], "structure": {"cell": {"a": 7.872, "b": 8.128, "c": 9.633, "beta": 118.6}, "sites": [["Zn", "2a", 0, 0, 0], ["B", "4e", 0.2813, 0.0524, 0.6288], ["S", "4e", 0.0021, 0.6243, 0.1662], ["S", "4e", 0.4453, 0.1482, 0.1674], ["O", "4e", -0.0001, 0.1329, 0.186], ["O", "4e", 0.0622, 0.7285, 0.619], ["O", "4e", 0.1268, 0.021, 0.6724], ["O", "4e", 0.2023, 0.0741, 0.4566], ["O", "4e", 0.2868, 0.0326, 0.088], ["O", "4e", 0.3697, 0.2024, 0.7181], ["O", "4e", 0.4187, 0.5809, 0.1666], ["O", "4e", 0.4525, 0.6917, 0.415]], "relaxed_in": "r²SCAN", "starting_structure": "a calculated one from the Open Quantum Materials Database"}, "values": {"electron_mass_mₑ": 0.77, "electron_masses_by_direction_mₑ": {"at 12° from c": 0.64, "along b": 0.76, "at 12° from the normal to the bc plane": 0.96}, "electron_density_of_states_mass_mₑ": 0.75, "effective_density_of_conduction_states_at_300_K_per_cm3": 1.6e+19, "conduction_bottom_at": "Γ", "distance_to_the_next_conduction_band_eV": 0.92, "hole_mass_mₑ": 11, "hole_masses_by_direction_mₑ": {"at 8° from the normal to the bc plane": 7.2, "along b": 9.8, "at 8° from c": 40}, "hole_density_of_states_mass_mₑ": 10, "effective_density_of_valence_states_at_300_K_per_cm3": 8.3e+20, "valence_top_at": "Γ", "distance_to_the_next_valence_band_eV": 0.0}, "ground_state": {"method": "r²SCAN", "program": "dft", "energy_above_hull_meV_per_atom": 0, "magnetic_order": "none"}, "run_times": {"this_property": ["r²SCAN single point with band energies, 5 runs (46 atoms, 3×3×3 k-mesh): from 19 s (bands at 39 k-points) to 60 s (bands at 320 k-points) on 16 vCPUs (AMD EPYC), summing to 3.6 min.", "BoltzTraP2, band interpolation and Boltzmann transport (46 atoms, 9 bands, 331 irreducible k-points): 6 s on 4 vCPUs (AMD EPYC).", "Together these used 57 vCPU-minutes."]}}